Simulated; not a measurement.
{"material": "monolayer WSi₂N₄ on TiN(100)", "family": "contacts to monolayer semiconductors", "design": {"channel": "WSi2N4", "contact": "TiN", "face": null}, "system": "monolayer WSi₂N₄ on TiN(100)", "channel": "WSi₂N₄", "contact": "TiN", "contact_structure": "rock salt", "contact_face": "(100)", "method": "One unstrained sheet on a slab of the contact, relaxed in r²SCAN+rVV10 by our DFT code, with 0.1 eV of Gaussian smearing, from a structure that the learned potential PET-MAD had chosen and relaxed. The free sheet's HSE06 band edges, with spin–orbit shifts from r²SCAN in VASP, are placed by the electrostatic potential at the sheet's innermost atoms. The values are the cells' weighted mean.", "check_against_measurements": {"summary": "Against published spectra of 18 monolayers on clean conductors (such as those of Bruix et al.), hole barriers were 0.20 eV off (root mean square, and 0.64 at worst), and the change from one channel to another 0.13 eV off, while three monolayer transistors' electron barriers (Xing et al. and Liu et al.) were 0.16 to 0.63 eV under the calculated ones. The change from one contact to another is much less sure: in those spectra it was 0.23 eV off, no better than predicting no change (0.20), and in devices, mostly of thicker flakes that were calculated as one sheet, it was 0.34 eV off against 0.42, a gain that rests on one laboratory's series, with only 5 of 14 large calculated changes measured at half their size or more. One more measured contact gave no result, as its relaxation didn't settle. A later comparison, with one spectrum each of MoSSe, WSSe, PtTe₂, phosphorene, arsenene and PbI₂ (such as that of Sakano et al.), was worse: their hole barriers were 0.38 eV off (0.73 for phosphorene), and a change of channel 0.41 eV, against 0.73 for predicting none. Beyond those, only the dichalcogenides of Mo and W, PtSe₂, InSe and GaSe were compared. The other properties, the metallic compounds and most of the other contacts weren't.", "properties": {"electron barrier": {"bar": "missed, with an error of 0.23 eV in a change of contact in spectra, against 0.20 for predicting no change, though it met the bar in devices and, over all the spectra, for a change of channel", "least_change_taken_as_resolved": "0.45 eV"}, "hole barrier": {"bar": "missed, with an error of 0.23 eV in a change of contact in spectra, against 0.20 for predicting no change, though it met the bar in devices and, over all the spectra, for a change of channel", "least_change_taken_as_resolved": "0.45 eV"}}, "failed": {"a barrier's change between two contacts, against spectra": "an error in a change of 0.23 eV, against a bar of 0.40 and 0.20 for predicting no change, though it beat that against devices"}}, "limits": "This is an ideal, clean and static contact to an undoped sheet, unlike a metal that is evaporated straight onto one. The free sheet's edges are moved rigidly, which leaves out the contact's screening of the gap and the mixing of their states. Barriers read from transistors can be far lower. Only pure Fe, Co and Ni have spin, and no charge density wave is looked for, though a contact's free top layer can relax into one. The sheet can shift one thin slab's work function by up to about 0.3 eV.", "definitions": "The electron barrier is the sheet's conduction edge less the Fermi level, and the hole barrier the Fermi level less its valence edge. The spacing is between the two facing planes of atoms. The work of separation parts the two without letting either relax.", "free_sheet": {"structure": "MoSi₂N₄ type (α₁)", "lattice_A": [2.892, 2.892], "ionisation_energy_eV": 5.548, "electron_affinity_eV": 2.854}, "values": {"electron_barrier_eV": 0.065, "hole_barrier_eV": 2.629, "work_function_of_slab_underside_eV": 2.814, "vacuum_level_change_on_adding_sheet_eV": 0.093, "rigid_work_of_separation_J_per_m2": 0.466, "spacing_between_outer_planes_A": 3.114}, "cells": [{"contact_thickness": "5 planes", "contact_strains": [0.006, -0.032], "area_A2": 43.45, "weight": 0.5, "values": {"electron_barrier_eV": 0.064, "hole_barrier_eV": 2.63, "work_function_of_slab_underside_eV": 2.792, "vacuum_level_change_on_adding_sheet_eV": 0.112, "rigid_work_of_separation_J_per_m2": 0.473, "spacing_between_outer_planes_A": 3.098}, "largest_force_eV_per_A": 0.034, "structure_from_learned_potential": {"cell_A": [[2.892, 0.0, 0.0], [0.0, 15.027, 0.0], [0.0, 0.0, 32.614]], "symbols": ["W", "N", "Si", "N", "N", "Si", "N", "W", "N", "Si", "N", "N", "Si", "N", "W", "N", "Si", "N", "N", "Si", "N", "W", "N", "Si", "N", "N", "Si", "N", "W", "N", "Si", "N", "N", "Si", "N", "W", "N", "Si", "N", "N", "Si", "N", "Ti", "Ti", "Ti", "Ti", "Ti", "N", "N", "N", "N", "N", "Ti", "Ti", "Ti", "Ti", "Ti", "N", "N", "N", "N", "N", "Ti", "Ti", "Ti", "Ti", "Ti", "N", "N", "N", "N", "N", "Ti", "Ti", "Ti", "Ti", "Ti", "N", "N", "N", "N", "N", "Ti", "Ti", "Ti", "Ti", "Ti", "N", "N", "N", "N", "N"], "positions_A": [[1.838, 4.086, 22.108], [1.836, 5.753, 23.386], [1.836, 5.751, 25.112], [3.282, 4.911, 25.612], [1.834, 5.755, 20.852], [1.834, 5.764, 19.147], [3.277, 4.948, 18.606], [3.282, 6.591, 22.121], [3.283, 8.267, 23.378], [3.282, 8.262, 25.103], [4.728, 7.426, 25.614], [3.287, 8.259, 20.847], [3.292, 8.247, 19.144], [4.741, 7.422, 18.641], [1.838, 9.098, 22.103], [1.836, 10.778, 23.341], [1.836, 10.771, 25.07], [3.282, 9.94, 25.586], [1.834, 10.753, 20.792], [1.832, 10.741, 19.08], [3.274, 9.896, 18.564], [3.282, 11.602, 22.058], [3.282, 13.274, 23.316], [3.282, 13.272, 25.047], [4.728, 12.443, 25.561], [3.287, 13.275, 20.762], [3.292, 13.264, 19.052], [4.742, 12.41, 18.534], [1.838, 14.106, 22.044], [1.835, 15.769, 23.325], [1.835, 15.77, 25.056], [3.282, 14.937, 25.558], [1.831, 15.776, 20.765], [1.828, 15.79, 19.052], [3.268, 14.946, 18.488], [3.281, 16.607, 22.063], [3.282, 18.266, 23.362], [3.282, 18.27, 25.09], [4.728, 17.432, 25.587], [3.287, 18.292, 20.823], [3.293, 18.303, 19.12], [4.742, 17.48, 18.573], [-0.012, 12.025, 15.495], [0.004, 9.025, 15.5], [0.004, 6.004, 15.495], [-0.013, 2.996, 15.492], [0.019, -0.006, 15.523], [1.447, 13.527, 15.63], [1.45, 10.527, 15.632], [1.441, 7.516, 15.626], [1.449, 4.502, 15.631], [1.447, 1.494, 15.633], [1.446, 13.524, 13.474], [1.446, 10.519, 13.474], [1.446, 7.513, 13.474], [1.446, 4.508, 13.474], [1.446, 1.503, 13.474], [0.0, 0.0, 13.475], [0.0, 12.021, 13.475], [0.0, 9.016, 13.475], [0.0, 6.011, 13.475], [0.0, 3.005, 13.475], [0.0, 0.0, 11.342], [0.0, 12.021, 11.342], [0.0, 9.016, 11.342], [0.0, 6.011, 11.342], [0.0, 3.005, 11.342], [1.446, 1.503, 11.338], [1.446, 13.524, 11.338], [1.446, 10.519, 11.338], [1.446, 7.513, 11.338], [1.446, 4.508, 11.338], [1.446, 1.503, 9.214], [1.446, 13.524, 9.214], [1.446, 10.519, 9.214], [1.446, 7.513, 9.214], [1.446, 4.508, 9.214], [0.0, 3.005, 9.209], [0.0, 0.0, 9.209], [0.0, 12.021, 9.209], [0.0, 9.016, 9.209], [0.0, 6.011, 9.209], [2.892, 3.005, 7.2], [2.892, 0.0, 7.2], [2.892, 12.021, 7.2], [2.892, 9.016, 7.2], [2.892, 6.011, 7.2], [1.446, 4.508, 7.0], [1.446, 1.503, 7.0], [1.446, 13.524, 7.0], [1.446, 10.519, 7.0], [1.446, 7.513, 7.0]]}, "structure_after_dft": {"cell_A": [[2.892, 0.0, 0.0], [0.0, 15.027, 0.0], [0.0, 0.0, 32.614]], "symbols": ["W", "N", "Si", "N", "N", "Si", "N", "W", "N", "Si", "N", "N", "Si", "N", "W", "N", "Si", "N", "N", "Si", "N", "W", "N", "Si", "N", "N", "Si", "N", "W", "N", "Si", "N", "N", "Si", "N", "W", "N", "Si", "N", "N", "Si", "N", "Ti", "Ti", "Ti", "Ti", "Ti", "N", "N", "N", "N", "N", "Ti", "Ti", "Ti", "Ti", "Ti", "N", "N", "N", "N", "N", "Ti", "Ti", "Ti", "Ti", "Ti", "N", "N", "N", "N", "N", "Ti", "Ti", "Ti", "Ti", "Ti", "N", "N", "N", "N", "N", "Ti", "Ti", "Ti", "Ti", "Ti", "N", "N", "N", "N", "N"], "positions_A": [[1.824, 4.068, 22.13], [1.822, 5.736, 23.385], [1.822, 5.736, 25.118], [3.268, 4.897, 25.606], [1.821, 5.739, 20.893], [1.819, 5.744, 19.166], [3.263, 4.922, 18.659], [3.268, 6.573, 22.139], [3.269, 8.248, 23.378], [3.268, 8.245, 25.111], [4.714, 7.409, 25.607], [3.271, 8.241, 20.888], [3.273, 8.232, 19.161], [4.721, 7.404, 18.68], [1.823, 9.08, 22.124], [1.822, 10.758, 23.353], [1.823, 10.753, 25.088], [3.268, 9.921, 25.588], [1.821, 10.738, 20.849], [1.82, 10.731, 19.116], [3.263, 9.888, 18.628], [3.268, 11.584, 22.094], [3.269, 13.255, 23.336], [3.269, 13.255, 25.072], [4.715, 12.424, 25.57], [3.272, 13.254, 20.83], [3.275, 13.249, 19.098], [4.724, 12.401, 18.609], [1.824, 14.088, 22.085], [1.822, 15.752, 23.342], [1.822, 15.755, 25.079], [3.268, 14.921, 25.569], [1.821, 15.759, 20.834], [1.818, 15.77, 19.1], [3.261, 14.928, 18.582], [3.268, 16.59, 22.099], [3.269, 18.251, 23.369], [3.268, 18.256, 25.103], [4.714, 17.418, 25.589], [3.272, 18.271, 20.873], [3.275, 18.279, 19.147], [4.723, 17.451, 18.638], [-0.01, 12.025, 15.454], [0.004, 9.024, 15.459], [0.003, 6.007, 15.456], [-0.01, 3.0, 15.451], [0.012, -0.003, 15.473], [1.445, 13.525, 15.61], [1.448, 10.525, 15.615], [1.444, 7.516, 15.604], [1.448, 4.504, 15.612], [1.445, 1.498, 15.611], [1.446, 13.524, 13.448], [1.446, 10.519, 13.448], [1.446, 7.513, 13.448], [1.446, 4.508, 13.448], [1.446, 1.503, 13.448], [0.0, 0.0, 13.439], [0.0, 12.021, 13.439], [0.0, 9.016, 13.439], [0.0, 6.011, 13.439], [0.0, 3.005, 13.439], [0.0, 0.0, 11.317], [0.0, 12.021, 11.317], [0.0, 9.016, 11.317], [0.0, 6.011, 11.317], [0.0, 3.005, 11.317], [1.446, 1.503, 11.317], [1.446, 13.524, 11.317], [1.446, 10.519, 11.317], [1.446, 7.513, 11.317], [1.446, 4.508, 11.317], [1.446, 1.503, 9.19], [1.446, 13.524, 9.19], [1.446, 10.519, 9.19], [1.446, 7.513, 9.19], [1.446, 4.508, 9.19], [0.0, 3.005, 9.198], [0.0, 0.0, 9.198], [0.0, 12.021, 9.198], [0.0, 9.016, 9.198], [0.0, 6.011, 9.198], [2.892, 3.005, 7.185], [2.892, 0.0, 7.185], [2.892, 12.021, 7.185], [2.892, 9.016, 7.185], [2.892, 6.011, 7.185], [1.446, 4.508, 7.006], [1.446, 1.503, 7.006], [1.446, 13.524, 7.006], [1.446, 10.519, 7.006], [1.446, 7.513, 7.006]]}}, {"contact_thickness": "6 planes", "contact_strains": [0.006, -0.032], "area_A2": 43.45, "weight": 0.5, "values": {"electron_barrier_eV": 0.066, "hole_barrier_eV": 2.628, "work_function_of_slab_underside_eV": 2.837, "vacuum_level_change_on_adding_sheet_eV": 0.074, "rigid_work_of_separation_J_per_m2": 0.46, "spacing_between_outer_planes_A": 3.13}, "largest_force_eV_per_A": 0.009, "structure_from_learned_potential": {"cell_A": [[2.892, 0.0, 0.0], [0.0, 15.027, 0.0], [0.0, 0.0, 34.759]], "symbols": ["W", "N", "Si", "N", "N", "Si", "N", "W", "N", "Si", "N", "N", "Si", "N", "W", "N", "Si", "N", "N", "Si", "N", "W", "N", "Si", "N", "N", "Si", "N", "W", "N", "Si", "N", "N", "Si", "N", "W", "N", "Si", "N", "N", "Si", "N", "Ti", "Ti", "Ti", "Ti", "Ti", "N", "N", "N", "N", "N", "Ti", "Ti", "Ti", "Ti", "Ti", "N", "N", "N", "N", "N", "Ti", "Ti", "Ti", "Ti", "Ti", "N", "N", "N", "N", "N", "Ti", "Ti", "Ti", "Ti", "Ti", "N", "N", "N", "N", "N", "Ti", "Ti", "Ti", "Ti", "Ti", "N", "N", "N", "N", "N", "Ti", "Ti", "Ti", "Ti", "Ti", "N", "N", "N", "N", "N"], "positions_A": [[1.839, 4.083, 24.254], [1.837, 5.75, 25.531], [1.837, 5.748, 27.257], [3.283, 4.908, 27.757], [1.835, 5.752, 22.996], [1.835, 5.761, 21.292], [3.278, 4.944, 20.751], [3.284, 6.588, 24.266], [3.284, 8.264, 25.523], [3.283, 8.259, 27.248], [4.729, 7.423, 27.759], [3.288, 8.257, 22.992], [3.293, 8.244, 21.289], [4.742, 7.419, 20.786], [1.839, 9.096, 24.247], [1.837, 10.775, 25.486], [1.837, 10.768, 27.215], [3.283, 9.937, 27.732], [1.835, 10.75, 22.937], [1.834, 10.739, 21.225], [3.276, 9.894, 20.709], [3.283, 11.599, 24.204], [3.284, 13.271, 25.463], [3.283, 13.269, 27.193], [4.729, 12.44, 27.707], [3.288, 13.272, 22.908], [3.292, 13.262, 21.198], [4.743, 12.408, 20.68], [1.839, 14.103, 24.191], [1.836, 15.766, 25.471], [1.836, 15.767, 27.202], [3.283, 14.935, 27.704], [1.832, 15.773, 22.912], [1.83, 15.787, 21.199], [3.269, 14.944, 20.635], [3.282, 16.604, 24.209], [3.284, 18.264, 25.508], [3.283, 18.267, 27.235], [4.729, 17.429, 27.732], [3.288, 18.289, 22.969], [3.294, 18.3, 21.265], [4.743, 17.476, 20.719], [-0.012, 12.025, 17.636], [0.005, 9.025, 17.641], [0.004, 6.004, 17.636], [-0.012, 2.997, 17.632], [0.019, -0.006, 17.663], [1.447, 13.527, 17.771], [1.451, 10.527, 17.773], [1.441, 7.517, 17.767], [1.449, 4.502, 17.772], [1.447, 1.494, 17.774], [1.446, 13.524, 15.604], [1.446, 10.519, 15.604], [1.446, 7.513, 15.604], [1.446, 4.508, 15.604], [1.446, 1.503, 15.604], [0.0, 0.0, 15.626], [0.0, 12.021, 15.626], [0.0, 9.016, 15.626], [0.0, 6.011, 15.626], [0.0, 3.005, 15.626], [0.0, 0.0, 13.52], [0.0, 12.021, 13.52], [0.0, 9.016, 13.52], [0.0, 6.011, 13.52], [0.0, 3.005, 13.52], [1.446, 1.503, 13.452], [1.446, 13.524, 13.452], [1.446, 10.519, 13.452], [1.446, 7.513, 13.452], [1.446, 4.508, 13.452], [1.446, 1.503, 11.307], [1.446, 13.524, 11.307], [1.446, 10.519, 11.307], [1.446, 7.513, 11.307], [1.446, 4.508, 11.307], [0.0, 3.005, 11.367], [0.0, 0.0, 11.367], [0.0, 12.021, 11.367], [0.0, 9.016, 11.367], [0.0, 6.011, 11.367], [2.892, 3.005, 9.224], [2.892, 0.0, 9.224], [2.892, 12.021, 9.224], [2.892, 9.016, 9.224], [2.892, 6.011, 9.224], [1.446, 4.508, 9.2], [1.446, 1.503, 9.2], [1.446, 13.524, 9.2], [1.446, 10.519, 9.2], [1.446, 7.513, 9.2], [1.446, 4.508, 7.2], [1.446, 1.503, 7.2], [1.446, 13.524, 7.2], [1.446, 10.519, 7.2], [1.446, 7.513, 7.2], [0.0, 6.011, 7.0], [0.0, 3.005, 7.0], [0.0, 0.0, 7.0], [0.0, 12.021, 7.0], [0.0, 9.016, 7.0]]}, "structure_after_dft": {"cell_A": [[2.892, 0.0, 0.0], [0.0, 15.027, 0.0], [0.0, 0.0, 34.759]], "symbols": ["W", "N", "Si", "N", "N", "Si", "N", "W", "N", "Si", "N", "N", "Si", "N", "W", "N", "Si", "N", "N", "Si", "N", "W", "N", "Si", "N", "N", "Si", "N", "W", "N", "Si", "N", "N", "Si", "N", "W", "N", "Si", "N", "N", "Si", "N", "Ti", "Ti", "Ti", "Ti", "Ti", "N", "N", "N", "N", "N", "Ti", "Ti", "Ti", "Ti", "Ti", "N", "N", "N", "N", "N", "Ti", "Ti", "Ti", "Ti", "Ti", "N", "N", "N", "N", "N", "Ti", "Ti", "Ti", "Ti", "Ti", "N", "N", "N", "N", "N", "Ti", "Ti", "Ti", "Ti", "Ti", "N", "N", "N", "N", "N", "Ti", "Ti", "Ti", "Ti", "Ti", "N", "N", "N", "N", "N"], "positions_A": [[1.826, 4.066, 24.274], [1.825, 5.734, 25.53], [1.826, 5.735, 27.262], [3.271, 4.896, 27.752], [1.824, 5.737, 23.036], [1.822, 5.741, 21.309], [3.266, 4.918, 20.803], [3.271, 6.572, 24.282], [3.272, 8.246, 25.523], [3.272, 8.244, 27.256], [4.717, 7.408, 27.752], [3.273, 8.239, 23.031], [3.276, 8.231, 21.305], [4.723, 7.402, 20.822], [1.826, 9.078, 24.269], [1.825, 10.756, 25.5], [1.825, 10.751, 27.235], [3.271, 9.918, 27.735], [1.824, 10.737, 22.996], [1.822, 10.73, 21.263], [3.266, 9.889, 20.774], [3.271, 11.582, 24.242], [3.272, 13.253, 25.486], [3.272, 13.253, 27.222], [4.718, 12.422, 27.719], [3.274, 13.251, 22.979], [3.277, 13.247, 21.248], [4.726, 12.401, 20.757], [1.826, 14.086, 24.234], [1.825, 15.75, 25.492], [1.825, 15.753, 27.228], [3.271, 14.919, 27.719], [1.823, 15.757, 22.983], [1.821, 15.766, 21.25], [3.264, 14.925, 20.732], [3.271, 16.588, 24.247], [3.272, 18.25, 25.515], [3.272, 18.255, 27.249], [4.718, 17.418, 27.736], [3.274, 18.268, 23.019], [3.277, 18.275, 21.293], [4.725, 17.447, 20.784], [-0.009, 12.025, 17.564], [0.004, 9.024, 17.568], [0.003, 6.007, 17.566], [-0.008, 3.001, 17.562], [0.01, -0.003, 17.579], [1.445, 13.525, 17.73], [1.448, 10.524, 17.735], [1.443, 7.515, 17.725], [1.448, 4.504, 17.732], [1.445, 1.498, 17.731], [1.446, 13.524, 15.545], [1.446, 10.519, 15.545], [1.446, 7.513, 15.545], [1.446, 4.508, 15.545], [1.446, 1.503, 15.545], [0.0, 0.0, 15.578], [0.0, 12.021, 15.578], [0.0, 9.016, 15.578], [0.0, 6.011, 15.578], [0.0, 3.005, 15.578], [0.0, 0.0, 13.478], [0.0, 12.021, 13.478], [0.0, 9.016, 13.478], [0.0, 6.011, 13.478], [0.0, 3.005, 13.478], [1.446, 1.503, 13.417], [1.446, 13.524, 13.417], [1.446, 10.519, 13.417], [1.446, 7.513, 13.417], [1.446, 4.508, 13.417], [1.446, 1.503, 11.287], [1.446, 13.524, 11.287], [1.446, 10.519, 11.287], [1.446, 7.513, 11.287], [1.446, 4.508, 11.287], [0.0, 3.005, 11.349], [0.0, 0.0, 11.349], [0.0, 12.021, 11.349], [0.0, 9.016, 11.349], [0.0, 6.011, 11.349], [2.892, 3.005, 9.227], [2.892, 0.0, 9.227], [2.892, 12.021, 9.227], [2.892, 9.016, 9.227], [2.892, 6.011, 9.227], [1.446, 4.508, 9.186], [1.446, 1.503, 9.186], [1.446, 13.524, 9.186], [1.446, 10.519, 9.186], [1.446, 7.513, 9.186], [1.446, 4.508, 7.202], [1.446, 1.503, 7.202], [1.446, 13.524, 7.202], [1.446, 10.519, 7.202], [1.446, 7.513, 7.202], [0.0, 6.011, 7.018], [0.0, 3.005, 7.018], [0.0, 0.0, 7.018], [0.0, 12.021, 7.018], [0.0, 9.016, 7.018]]}}], "notes_on_the_results": {"notes": ["in the slab's own method the sheet's conduction edge lies at −0.05 eV from the Fermi level, so with 0.1 eV of smearing electrons enter that band and hold the Fermi level there; the electron barrier uses HSE06's edge with its spin–orbit shift, which lies at +0.12 eV from that one"]}, "run_times": ["starting structure from the learned potential PET-MAD, 2 runs (92 to 102 atoms): 62 to 94 s each on 16 vCPUs (AMD EPYC).", "r²SCAN+rVV10 relaxation in our DFT code (92 atoms): 371 s on 16 vCPUs (AMD EPYC).", "r²SCAN+rVV10 single point in our DFT code, 2 runs (92 to 102 atoms): 168 to 274 s each on 60 vCPUs (Intel Xeon).", "r²SCAN+rVV10 single points on the whole and its two parts in our DFT code (92 atoms): 548 s on 16 vCPUs (Intel Xeon).", "r²SCAN+rVV10 relaxation in our DFT code (102 atoms): 527 s on 60 vCPUs (AMD EPYC).", "r²SCAN+rVV10 single points on the whole and its two parts in our DFT code (102 atoms): 159 s on 60 vCPUs (AMD EPYC)."]}